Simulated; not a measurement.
{"material": "Pm-3m BaNbO₃(100) on Im-3m K(100)", "family": "joints between two conductors", "design": {"substrate": "K", "film": "BaNbO3", "fit": 1}, "method": "One abrupt interface between two stoichiometric slabs in vacuum, at 0 K, with the film strained to the substrate. Indices are on the axes of each space group's standard setting. Each crystal was relaxed beforehand in r²SCAN+rVV10 in VASP. The learned potential PET-MAD ranked its faces and endings, and with D3 chose the arrangement, and but for magnetic metals and some other magnets set the film's thinning and inner displacements and each slab's far face, which DFT holds as they are. r²SCAN+rVV10 in our DFT code (PAW, 480 eV, dipole correction) relaxed up to 6 Å on each side of the interface, and the same atoms of each slab alone, for up to three pairs of endings. The values are those of the pair with the highest work of separation less the cost of its two cuts, which is the potential's less what the bare slabs gain in DFT.", "check_against_measurements": {"summary": "The works were compared with published values for 30 pairs. The 6 pairs of solid elements, whose values rest on estimated surface energies, were 0.27 J/m² off (root mean square), but the 24 of a metal on a carbide, nitride or boride, mostly measured as liquid drops and then raised by 28% (the median by which the solid metals' calculated surface energies exceed their liquids' measured surface tensions), were 1.3 J/m² too high on average, and their differences hardly beat predicting none (1.15 against 1.26 J/m²). The work functions of 41 faces, nearly all of elements, were 0.31 eV off, and 0.11 eV too low on average. Works between other compounds, and the distance, are unchecked. About a fifth of the library was added after this comparison: most of its magnets, ordered alloys and semimetals, every crystal of over 24 atoms, and those with Pr, Nd or a noble gas.", "properties": {"work of separation": {"bar": "missed, with an error in a change of 1.18 J/m², against a bar of 0.45 and 1.44 for predicting no change", "least_change_taken_as_resolved": "1.45 J/m²"}, "contact potential": {"bar": "missed, with an error in a change of 0.41 eV, against a bar of 0.30 and 0.82 for predicting no change", "least_change_taken_as_resolved": "0.45 eV"}}}, "warnings": ["BaNbO₃ is taken to have no magnetic order, and so has no spin here, whether or not r²SCAN would give it a moment.", "Nothing tests how far the two crystals would react in time, or whether this interface could be grown. Other faces, endings or oxygen contents can give very different values."], "caution": "Some of these results are doubtful; see the notes after them.", "substrate": {"formula": "K", "space_group": "Im-3m", "lattice_lengths_A": [5.304, 5.304, 5.304], "face": "(100)", "cells_in_the_ending": 1, "outer_planes_before_relaxing": "K, K at 2.7 Å", "bare_work_function_eV": 2.19}, "film": {"formula": "BaNbO3", "space_group": "Pm-3m", "lattice_lengths_A": [4.087, 4.087, 4.087], "face": "(100)", "cells_in_the_ending": 1, "outer_planes_before_relaxing": "NbO₂, BaO at 2.0 Å", "on_the_relaxed_bare_face": "each element's outermost atom lies at a depth of 0.0 Å for O, 0.1 Å for Nb and 1.9 Å for Ba", "note": "The lattice lengths are the unstrained crystal's, and the bare levels the strained film's.", "bare_work_function_eV": 2.56}, "fit": "8 cells of BaNbO₃(100) on 5 of K(100), with [01-1] along [02-1], in 140.7 Å² and 145 atoms; the film is strained by +2.6% and +2.6% in the plane and −1.2% along its normal", "values": {"work_of_separation_J_per_m2": 0.84, "shortest_distance_across_A": 2.71, "contact_potential_eV": 0.38}, "standard_errors": {}, "definitions": {"work_of_separation_J_per_m2": "The energy to part the interface into two relaxed slabs, with the film still strained.", "shortest_distance_across_A": "The shortest distance between an atom of the substrate and one of the film.", "contact_potential_eV": "The film's work function less the substrate's, on the bare faces that join."}, "search": ["the learned potential PET-MAD, with D3's dispersion, relaxed 32 placings of 2 pairs of endings, and has a work of separation of 0.86 J/m² for this one", "BaNbO₃ ends, before relaxing and in one cell of its face, in NbO₂, BaO at 2.0 Å"], "other_endings": ["in the same DFT with BaNbO₃ ending in BaO, NbO₂ at 2.0 Å, which ranks 0.56 J/m² behind: contact potential −0.10 eV and work of separation 0.27 J/m², with a bare work function of 2.09 eV for BaNbO₃ and O–K nearest across (its joined cell's furthest atom, of K, moved 1.94 Å; less sure, for a rearranged joined cell and a slab that may have changed form)"], "bonding": "shortest distance across 2.71 Å (O–K, the film's atom first); contacts within 1.17 times their covalent radii and 0.7 Å of both atoms' shortest: O–K 22.7 per nm² at 2.71–2.91 Å", "structure": {"cell_A": [[5.304, 10.608, 0.0], [-10.608, 5.304, 0.0], [0.0, 0.0, 35.84]], "symbols": "K K K K K K K K K K K K K K K K K K K K K K K K K Ba O Nb O O Ba O Nb O O Ba O Nb O O Ba O Nb O O Ba O Nb O O Ba O Nb O O Ba O Nb O O Ba O Nb O O Ba O Nb O O Ba O Nb O O Ba O Nb O O Ba O Nb O O Ba O Nb O O Ba O Nb O O Ba O Nb O O Ba O Nb O O Ba O Nb O O Ba O Nb O O Ba O Nb O O Ba O Nb O O Ba O Nb O O Ba O Nb O O Ba O Nb O O Ba O Nb O O", "substrate_atoms": 25, "positions_from_the_learned_potential_A": [[-5.3, 5.3, 7.0], [-2.65, 7.95, 9.65], [-5.3, 5.3, 12.3], [-3.02, 8.32, 14.19], [-5.07, 6.22, 16.95], [-5.3, 10.61, 7.0], [-2.65, 13.25, 9.65], [-5.3, 10.61, 12.3], [-2.4, 11.61, 16.84], [-6.36, 10.32, 16.91], [-5.3, 15.91, 7.0], [-7.96, 7.95, 9.65], [0.0, 0.0, 12.3], [-7.87, 7.78, 14.24], [-9.07, 4.92, 16.9], [0.0, 5.3, 7.0], [2.65, 7.95, 9.65], [-0.0, 5.3, 12.3], [2.86, 8.99, 16.77], [0.18, 3.67, 16.93], [0.0, 10.61, 7.0], [-2.65, 2.65, 9.65], [-0.0, 10.61, 12.3], [-3.78, 2.34, 16.77], [-0.99, 7.55, 16.97], [2.91, 8.92, 28.69], [-5.06, 12.89, 28.84], [-5.05, 12.9, 26.88], [-5.71, 14.88, 26.87], [-7.04, 12.23, 26.87], [2.9, 8.91, 24.8], [-5.05, 12.89, 24.85], [-5.05, 12.9, 22.81], [-5.71, 14.89, 22.8], [-7.04, 12.23, 22.8], [2.9, 8.92, 20.74], [-5.05, 12.89, 20.79], [-5.07, 12.91, 18.84], [-5.73, 14.89, 18.72], [-7.05, 12.25, 18.72], [0.26, 3.62, 28.69], [-7.71, 7.58, 28.84], [-7.7, 7.59, 26.88], [-8.37, 9.58, 26.87], [-9.69, 6.93, 26.87], [0.25, 3.61, 24.8], [-7.71, 7.59, 24.85], [-7.7, 7.59, 22.8], [-8.37, 9.58, 22.8], [-9.69, 6.93, 22.8], [0.25, 3.62, 20.76], [-7.71, 7.59, 20.78], [-7.72, 7.61, 18.81], [-8.37, 9.6, 18.72], [-9.71, 6.94, 18.72], [-6.37, 10.25, 28.69], [-3.73, 8.91, 28.84], [-3.73, 8.92, 26.88], [-4.39, 10.91, 26.87], [-5.72, 8.26, 26.87], [-6.38, 10.24, 24.8], [-3.73, 8.92, 24.85], [-3.72, 8.92, 22.8], [-4.39, 10.91, 22.8], [-5.72, 8.25, 22.8], [-6.38, 10.24, 20.75], [-3.72, 8.92, 20.78], [-3.73, 8.93, 18.81], [-4.39, 10.92, 18.72], [-5.72, 8.27, 18.71], [-2.39, 11.57, 28.69], [0.25, 10.24, 28.84], [0.25, 10.24, 26.88], [-0.41, 12.23, 26.87], [-1.74, 9.58, 26.87], [-2.4, 11.57, 24.8], [0.25, 10.24, 24.85], [0.25, 10.24, 22.81], [-0.41, 12.23, 22.81], [-1.74, 9.58, 22.8], [-2.41, 11.57, 20.75], [0.25, 10.25, 20.79], [0.24, 10.26, 18.83], [-0.42, 12.24, 18.72], [-1.73, 9.59, 18.72], [-9.02, 4.94, 28.69], [-6.38, 3.61, 28.84], [-6.38, 3.61, 26.88], [-7.04, 5.6, 26.87], [-3.06, 13.56, 26.87], [-9.03, 4.94, 24.8], [-6.38, 3.61, 24.85], [-6.38, 3.61, 22.81], [-7.04, 5.6, 22.8], [-3.06, 13.56, 22.8], [-9.04, 4.95, 20.75], [-6.38, 3.61, 20.8], [-6.4, 3.62, 18.84], [-7.06, 5.61, 18.72], [-3.07, 13.57, 18.73], [-5.05, 6.27, 28.69], [-2.41, 4.93, 28.84], [-2.4, 4.94, 26.88], [-3.06, 6.93, 26.87], [-4.39, 4.28, 26.87], [-5.05, 6.26, 24.8], [-2.4, 4.94, 24.85], [-2.4, 4.94, 22.81], [-3.06, 6.93, 22.8], [-4.39, 4.28, 22.81], [-5.06, 6.28, 20.76], [-2.4, 4.93, 20.8], [-2.42, 4.95, 18.85], [-3.06, 6.93, 18.73], [-4.4, 4.29, 18.74], [-1.07, 7.6, 28.69], [1.57, 6.26, 28.84], [1.58, 6.27, 26.88], [0.92, 8.25, 26.87], [-0.41, 5.6, 26.87], [-1.08, 7.59, 24.8], [1.58, 6.26, 24.85], [1.58, 6.27, 22.81], [0.91, 8.26, 22.81], [-0.41, 5.6, 22.81], [-1.08, 7.6, 20.76], [1.58, 6.27, 20.8], [1.59, 6.28, 18.85], [0.92, 8.27, 18.73], [-0.42, 5.61, 18.76], [-3.72, 2.29, 28.69], [-1.08, 0.95, 28.84], [-1.07, 0.96, 26.88], [-1.74, 2.95, 26.87], [2.24, 10.91, 26.87], [-3.73, 2.28, 24.8], [-1.08, 0.96, 24.85], [-1.07, 0.96, 22.81], [-1.74, 2.95, 22.81], [2.24, 10.91, 22.8], [-3.74, 2.29, 20.75], [-1.08, 0.96, 20.79], [-1.09, 0.98, 18.83], [-1.76, 2.96, 18.72], [2.23, 10.93, 18.71]], "relaxed_positions_A": [[-5.3, 5.3, 7.0], [-2.65, 7.95, 9.65], [-5.3, 5.3, 12.3], [-2.9, 8.13, 14.04], [-5.07, 6.26, 16.91], [-5.3, 10.61, 7.0], [-2.65, 13.25, 9.65], [-5.3, 10.61, 12.3], [-2.41, 11.6, 16.79], [-6.35, 10.28, 16.88], [-5.3, 15.91, 7.0], [-7.96, 7.95, 9.65], [0.0, 0.0, 12.3], [-7.89, 7.86, 14.08], [-9.03, 4.92, 16.84], [0.0, 5.3, 7.0], [2.65, 7.95, 9.65], [0.0, 5.3, 12.3], [2.88, 8.91, 16.74], [0.18, 3.65, 16.88], [0.0, 10.61, 7.0], [-2.65, 2.65, 9.65], [0.0, 10.61, 12.3], [-3.72, 2.32, 16.74], [-0.99, 7.57, 16.96], [2.91, 8.93, 28.69], [-5.05, 12.89, 28.84], [-5.05, 12.9, 26.87], [-5.71, 14.89, 26.86], [-7.04, 12.24, 26.86], [2.91, 8.92, 24.79], [-5.05, 12.9, 24.84], [-5.05, 12.9, 22.79], [-5.71, 14.89, 22.8], [-7.04, 12.24, 22.8], [2.9, 8.93, 20.74], [-5.05, 12.89, 20.79], [-5.06, 12.92, 18.83], [-5.72, 14.88, 18.73], [-7.04, 12.24, 18.74], [0.26, 3.62, 28.69], [-7.7, 7.59, 28.84], [-7.7, 7.6, 26.87], [-8.36, 9.58, 26.86], [-9.69, 6.93, 26.86], [0.26, 3.61, 24.79], [-7.7, 7.59, 24.84], [-7.7, 7.59, 22.79], [-8.37, 9.58, 22.8], [-9.69, 6.93, 22.8], [0.25, 3.62, 20.75], [-7.7, 7.6, 20.78], [-7.72, 7.6, 18.82], [-8.37, 9.59, 18.75], [-9.7, 6.94, 18.74], [-6.37, 10.25, 28.69], [-3.73, 8.92, 28.84], [-3.72, 8.92, 26.87], [-4.38, 10.91, 26.86], [-5.71, 8.26, 26.86], [-6.37, 10.24, 24.79], [-3.72, 8.92, 24.84], [-3.72, 8.92, 22.79], [-4.39, 10.91, 22.8], [-5.71, 8.26, 22.8], [-6.37, 10.24, 20.75], [-3.72, 8.91, 20.78], [-3.73, 8.94, 18.82], [-4.38, 10.91, 18.74], [-5.71, 8.27, 18.75], [-2.39, 11.58, 28.69], [0.25, 10.24, 28.84], [0.26, 10.25, 26.87], [-0.41, 12.24, 26.86], [-1.73, 9.59, 26.86], [-2.4, 11.57, 24.79], [0.25, 10.25, 24.84], [0.25, 10.25, 22.79], [-0.41, 12.24, 22.8], [-1.74, 9.58, 22.8], [-2.4, 11.57, 20.74], [0.25, 10.24, 20.78], [0.25, 10.27, 18.82], [-0.41, 12.24, 18.73], [-1.74, 9.59, 18.74], [-9.02, 4.95, 28.69], [-6.38, 3.61, 28.84], [-6.37, 3.62, 26.87], [-7.04, 5.61, 26.86], [-3.06, 13.56, 26.86], [-9.03, 4.94, 24.79], [-6.38, 3.62, 24.84], [-6.38, 3.62, 22.8], [-7.04, 5.6, 22.8], [-3.06, 13.56, 22.8], [-9.03, 4.95, 20.75], [-6.37, 3.62, 20.79], [-6.39, 3.62, 18.84], [-7.05, 5.6, 18.75], [-3.06, 13.57, 18.74], [-5.04, 6.27, 28.69], [-2.4, 4.94, 28.84], [-2.39, 4.94, 26.87], [-3.06, 6.93, 26.86], [-4.39, 4.28, 26.86], [-5.05, 6.27, 24.79], [-2.4, 4.94, 24.84], [-2.4, 4.94, 22.8], [-3.06, 6.93, 22.8], [-4.39, 4.28, 22.8], [-5.06, 6.28, 20.75], [-2.39, 4.93, 20.79], [-2.42, 4.95, 18.84], [-3.06, 6.92, 18.75], [-4.39, 4.28, 18.75], [-1.06, 7.6, 28.69], [1.58, 6.26, 28.84], [1.58, 6.27, 26.87], [0.92, 8.26, 26.86], [-0.41, 5.61, 26.86], [-1.07, 7.59, 24.79], [1.58, 6.27, 24.84], [1.58, 6.27, 22.8], [0.92, 8.26, 22.8], [-0.41, 5.6, 22.81], [-1.08, 7.6, 20.76], [1.58, 6.27, 20.8], [1.59, 6.27, 18.85], [0.93, 8.26, 18.75], [-0.41, 5.61, 18.77], [-3.72, 2.3, 28.69], [-1.07, 0.96, 28.84], [-1.07, 0.97, 26.87], [-1.73, 2.95, 26.86], [2.24, 10.91, 26.86], [-3.72, 2.29, 24.79], [-1.07, 0.96, 24.84], [-1.07, 0.96, 22.79], [-1.74, 2.95, 22.8], [2.24, 10.91, 22.8], [-3.73, 2.29, 20.74], [-1.07, 0.96, 20.78], [-1.09, 0.97, 18.82], [-1.75, 2.95, 18.74], [2.24, 10.92, 18.72]], "largest_force_eV_per_A": 0.028}, "notes_on_the_results": {"warnings": ["The joined cell has rearranged, moving an atom of K in K by 3.3 Å, and another search could end elsewhere.", "In the joined cell, through much of the slab of K, some distances between neighbours have changed by about 0.5 Å beyond any strain, so it may no longer have the structure that is named."]}, "run_times": ["structure search with the learned potential PET-MAD and D3 (145 atoms): 468 s on 16 vCPUs (AMD EPYC).", "r²SCAN+rVV10 relaxation of a slab in our DFT code, 4 runs (25 to 145 atoms): 62 to 2,125 s each on 16 vCPUs (AMD EPYC, Intel Xeon).", "r²SCAN+rVV10 single point of a slab in our DFT code (145 atoms): 891 s on 60 vCPUs (Intel Xeon).", "r²SCAN+rVV10 single point of a slab in our DFT code, 3 runs (25 to 120 atoms): 104 to 1,021 s each on 16 vCPUs (AMD EPYC).", "r²SCAN+rVV10 relaxation of a slab in our DFT code (145 atoms): 443 s on 16 vCPUs (AMD EPYC).", "r²SCAN+rVV10 single point of a slab in our DFT code (145 atoms): 188 s on 60 vCPUs (AMD EPYC)."]}